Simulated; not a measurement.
{"formula": "DyIr3B2", "space_group": "P6/mmm", "property": "orbital make-up of the electronic states", "method": {"name": "r²SCAN, with Löwdin's projections of the states", "program": "our DFT code", "known_error": "In our tests on 61 crystals, our DFT code and VASP agreed within 0.05 eV on a centre and 1 point on a share nine times in ten, but another choice of orbitals often changes a share by 10 to 60% of itself, and typically moves a centre by 0.1 eV, or by 0.3 for an early metal's d and 0.7 for a metal's p."}, "notes": ["Our DFT code projects the states on free atoms' orbitals, made orthogonal by Löwdin's method, and our own script averages over energy, so counts and shares are approximate.", "A shell's centre is the mean energy of the middle 80% of its filled states, over all its element's atoms, and its marks are the means around their 10% and 90% points. Its count includes its share of the bonds, so a formally empty shell has one too.", "Energies are from the Fermi level, and states are counted down to −12 eV, or −17 for Dy 5d and B 2p. A shell may have gaps between its marks, so its centre is a mean and needn't be a level. Weight in a distant band can pull a mark far out, and the centre too.", "Densities of states are of both spins, and are converged to about 5%, except beside narrow peaks and in dips. Those at the Fermi level are averaged over about 0.1 eV, so beside a steep edge they take in its tail.", "The rest of the states lies in shells that aren't named, such as most elements' outer s, or in no orbital, as between the atoms. Most metals' empty p shells aren't projected on, so their neighbours' counts and shares take in part of that weight.", "The d shell of Dy is wide enough to take in part of the neighbours' states, so its weight in the filled states and at the Fermi level can be too high.", "These states are calculated without spin–orbit coupling, which would split Ir 5d.", "The remaining notes are on the crystal's structure and ground state.", "Dy is calculated as trivalent, with its 4f electrons held in the core, so their moment and levels are left out. Its PAW file is pslibrary's, regenerated with an added f projector that was set by agreement with VASP.", "The ground state's values with spin–orbit coupling are our DFT code's without it, plus the changes that VASP finds in r²SCAN, since our DFT code can't add it with our PAW files that hold 4f electrons in the core."], "structure": {"cell": {"a": 5.44, "c": 3.119}, "sites": [["Dy", "1a", 0, 0, 0], ["Ir", "3g", 0.5, 0, 0.5], ["B", "2c", "1/3", "2/3", 0]], "relaxed_in": "r²SCAN", "starting_structure": "a calculated one from the Materials Project"}, "values": {"filled_shells": {"Dy 5d": {"electrons_per_atom": 2.1, "centre_eV": -3.35, "lower_mark_eV": -7.5, "upper_mark_eV": -0.8}, "Ir 5d": {"electrons_per_atom": 7.8, "centre_eV": -3.75, "lower_mark_eV": -7.0, "upper_mark_eV": -1.3}, "B 2p": {"electrons_per_atom": 2.5, "centre_eV": -5.11, "lower_mark_eV": -7.9, "upper_mark_eV": -1.6}}, "states_at_the_fermi_level_per_eV_per_atom": 0.28, "mean_states_per_eV_per_atom_in_ranges_from_the_fermi_level": {"−1.5 to 0 eV": 0.45, "−0.3 to 0 eV": 0.27, "0 to 0.3 eV": 0.28, "0 to 1.5 eV": 0.3}, "shares_at_the_fermi_level_percent": {"Ir 5d": 61, "B 2p": 15, "Dy 5d": 10, "the rest": 13}, "states_at_the_fermi_level_per_eV_per_atom_of_its_element": {"Dy 5d": 0.17, "Ir 5d": 0.34, "B 2p": 0.13}}, "ground_state": {"method": "r²SCAN", "program": "our DFT code", "energy_above_hull_meV_per_atom": 5, "magnetic_order_without_4f_moments": "none"}, "notes_on_the_results": {"notes": ["Within 1.5 eV of the Fermi level the density of states, per eV and atom and averaged over about 0.1 eV, is highest (0.80) at the lower end of that range. Within 1.5 eV of the Fermi level it is lowest (0.26) at −0.25 eV."]}, "run_times": {"this_property": ["Our DFT code, r²SCAN single point with density of states (6 atoms, 704 k-points, 4,116-point k-mesh for the density of states): 21 s on 4 vCPUs (AMD EPYC)."]}}